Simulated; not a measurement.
{"formula": "NiFe(PO4)2", "space_group": "R3", "property": "magnetic ground state among collinear orders", "method": {"name": "r²SCAN+U (U = 2.4 eV on Ni and 2.5 eV on Fe)", "program": "dft", "known_error": "On oxides and halides with a U in our tests, it told rightly whether a magnet has a net moment or is an antiferromagnet in 158 of 184, missed measured ordered moments by 0.3 μB on average, and gave an order to 10 of 11 that really have none. Its competing phases and elements may have used any of our builds. Put on one zero, their energies agreed within 0.13 meV per atom in nine of ten, but about one magnetic run in fifty ended in another state."}, "notes": ["The moments are spins alone, and a site's is that within a sphere whose radius is about 0.4 of its atom's shortest bond.", "A label such as Ni1 counts that element's sites, in the structure's order.", "In our tests on oxides, the gap in r²SCAN with a U missed measured ones by 0.5 eV on average, and was about as often too wide as too narrow."], "caution": "Some of these results are doubtful; see the notes after them.", "structure": {"cell": {"a": 8.505, "c": 20.377}, "sites": [["Ni", "3a", 0, 0, 0], ["Ni", "3a", 0, 0, 0.1393], ["Ni", "3a", 0, 0, 0.499], ["Fe", "3a", 0, 0, 0.3576], ["Fe", "3a", 0, 0, 0.6413], ["Fe", "3a", 0, 0, 0.8559], ["P", "9b", 0.0028, 0.702, 0.7476], ["P", "9b", 0.0365, 0.368, 0.9168], ["O", "9b", -0.007, 0.1702, 0.9248], ["O", "9b", 0.0021, 0.1966, 0.3104], ["O", "9b", 0.0404, 0.8459, 0.4278], ["O", "9b", 0.0425, 0.8258, 0.8089], ["O", "9b", 0.1378, 0.6682, 0.354], ["O", "9b", 0.1577, 0.4489, 0.8549], ["O", "9b", 0.1534, 0.6551, 0.7387], ["O", "9b", 0.1783, 0.473, 0.2373]], "relaxed_in": "r²SCAN+U (U = 2.4 eV on Ni and 2.5 eV on Fe)", "starting_structure": "a calculated one from the Alexandria database"}, "values": {"magnetic_order": "antiferromagnetic", "kind_of_order_is_decided_in_this_method": true, "net_moment_μB_per_formula_unit": 0.0, "site_moments_μB": {"Ni1": [1.75, -1.75], "Ni2": [1.52, -1.52], "Ni3": [1.76, -1.76], "Fe1": [4.0, -4.0], "Fe2": [3.98, -3.98], "Fe3": [3.96, -3.96], "O1": [0.05, -0.05], "O2": [0.1, -0.1], "O3": [0.05, -0.05], "O4": [0.14, -0.14], "O5": [0.1, -0.1], "O6": [0.3, -0.3], "O8": [0.05, -0.05]}, "list_of_orders": [{"order": "the ground state's order (spins opposed in all of the Ni1–Ni2 pairs at 2.84 Å, none of the Fe1–Ni3 pairs at 2.88 Å, none of the Fe2–Ni3 pairs at 2.90 Å and none of the Fe3–Ni1 pairs at 2.94 Å)", "energy_meV_per_magnetic_atom": -8.7}, {"order": "spins opposed in all of the Ni1–Ni2 pairs at 2.84 Å, all of the Fe1–Ni3 pairs at 2.88 Å, all of the Fe2–Ni3 pairs at 2.90 Å and none of the Fe3–Ni1 pairs at 2.94 Å", "energy_meV_per_magnetic_atom": -5.8}, {"order": "spins opposed in none of the Ni1–Ni2 pairs at 2.84 Å, none of the Fe1–Ni3 pairs at 2.88 Å, none of the Fe2–Ni3 pairs at 2.90 Å and all of the Fe3–Ni1 pairs at 2.94 Å", "energy_meV_per_magnetic_atom": -5.8}, {"order": "parallel spins", "energy_meV_per_magnetic_atom": 0}, {"order": "Fe opposed to Ni (spins opposed in none of the Ni1–Ni2 pairs at 2.84 Å, all of the Fe1–Ni3 pairs at 2.88 Å, all of the Fe2–Ni3 pairs at 2.90 Å and all of the Fe3–Ni1 pairs at 2.94 Å)", "energy_meV_per_magnetic_atom": 40}]}, "ground_state": {"method": "r²SCAN+U", "program": "dft", "energy_above_hull_meV_per_atom": 93}, "notes_on_the_results": {"notes": ["By their coarse meshes of k-points, the list's energies can be several meV off.", "In r²SCAN the crystal comes out ferromagnetic instead.", "Spins are opposed in all of the Ni1–Ni2 pairs at 2.84 Å and in none of the Fe1–Ni3 pairs at 2.88 Å.", "This is the lowest state found from 49 collinear starts. The list's distances and energies, per Ni or Fe atom, are from rougher runs with fewer k-points, on the structure relaxed from parallel spins. With the full k-points, and relaxed only where that promised a gain, this state lies 8.7 meV per Ni or Fe atom below parallel spins. Relaxing this order promised next to no gain, so its structure is the one to which the parallel start relaxed. The list leaves out further states, from −5.4 up.", "The electrons with a U may settle in several states, and this is the lowest that a search found in this cell. A run that starts from free atoms' orbitals, with high parallel spins, ends instead in a metal. Before DFT's relaxation, which may have begun from a structure that a learned potential had relaxed, that lies 7 meV per atom above the lowest state that a search of the orbitals finds."]}}